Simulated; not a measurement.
{"formula": "KBrO2F2", "space_group": "Cmcm", "property": "spin–orbit splittings at the band edges", "method": {"name": "r²SCAN with spin–orbit coupling", "program": "dft", "known_error": "In our tests on 11 semiconductors with no atom heavier than tellurium, r²SCAN's split-off energies were typically 5% under the measured ones (in Carrier and Wei, arXiv:cond-mat/0403409), while its gaps are usually too narrow, and its spin splittings have had only one test against measurement (Sakano et al., arXiv:1205.3005)."}, "notes": ["The bands, and so the gap, were made self-consistent with spin–orbit coupling, with no atom moved.", "The crystal has an inversion, which with time reversal keeps every level twofold, so no band's spins are split.", "Coordinates of k are in the reciprocal axes of the conventional cell.", "The remaining notes are on the crystal's structure and ground state.", "The gap of a halide in r²SCAN is typically 25 to 35% too narrow, by our tests."], "structure": {"cell": {"a": 7.33, "b": 8.198, "c": 7.906}, "sites": [["K", "4a", 0, 0, 0], ["Br", "4c", 0, 0.4407, 0.25], ["O", "8f", 0, 0.3266, 0.0836], ["F", "8g", 0.2304, 0.9681, 0.25]], "relaxed_in": "r²SCAN", "starting_structure": "a calculated one from the Open Quantum Materials Database"}, "values": {"r²SCAN_gap_without_the_coupling_eV": 4.72, "r²SCAN_gap_with_the_coupling_eV": 4.71, "valence_top_at": "zone-boundary point k = (0, 1, 0)", "conduction_bottom_at": "near k = (0.33, 0, 0)", "valence_spin_splitting_meV": 0, "valence_spin_splitting_coefficient_α_eV_Å": 0, "conduction_spin_splitting_meV": 0, "conduction_spin_splitting_coefficient_α_eV_Å": 0}, "ground_state": {"method": "r²SCAN", "program": "dft", "energy_above_hull_meV_per_atom": 111, "magnetic_order": "none"}, "notes_on_the_results": {"notes": ["Without the coupling, neither edge is a threefold level that lies clear of the other bands, so no split-off energy is given."]}, "run_times": {"this_property": ["r²SCAN+SOC single point with band energies (12 atoms, 45 k-points, with a search for the band edges over many further k-points): 14 s on 16 vCPUs (Intel Xeon)."]}}